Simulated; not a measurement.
{"formula": "La3Zn2Al4", "space_group": "C2/m", "property": "magnetic ground state among collinear orders", "method": {"name": "r²SCAN", "program": "dft", "known_error": "On metals with no moment on V to Ni or in an f shell in our tests, it told rightly whether a magnet has a net moment or is an antiferromagnet in 4 of 7, gave moments to 7 of 18 that have no magnetic order, and made weak magnets' moments several times too large. Its competing phases and elements may have used any of our builds. Put on one zero, their energies agreed within 0.13 meV per atom in nine of ten, but about one magnetic run in fifty ended in another state."}, "notes": ["The moments are spins alone, and a site's is that within a sphere whose radius is about 0.4 of its atom's shortest bond.", "A label such as La1 counts that element's sites, in the structure's order.", "The polarisation is averaged over about 0.1 eV."], "caution": "Some of these results are doubtful; see the notes after them.", "values": {"magnetic_order": "ferromagnetic", "kind_of_order_is_decided_in_this_method": false, "net_moment_μB_per_formula_unit": 0.73, "magnetisation_T": 0.039, "site_moments_μB": {"La1": 0.13, "La2": 0.06}, "spin_polarisation_at_fermi_level_percent": 2, "list_of_orders": [{"order": "parallel spins", "energy_meV_per_magnetic_atom": -17.6}, {"order": "no moments", "energy_meV_per_magnetic_atom": 0}]}, "structure": {"cell": {"a": 11.229, "b": 4.594, "c": 8.876, "beta": 106.79}, "sites": [["La", "2a", 0, 0, 0], ["La", "4i", 0.3496, 0, 0.3251], ["Zn", "4i", 0.3552, 0, 0.69], ["Al", "4i", 0.0805, 0, 0.4076], ["Al", "4i", 0.275, 0, 0.9373]], "relaxed_in": "r²SCAN", "starting_structure": "a calculated one from the Alexandria database"}, "ground_state": {"method": "r²SCAN", "program": "dft", "energy_above_hull_meV_per_atom": 38}, "notes_on_the_results": {"notes": ["A rougher run with slight opposed spins ended close enough in energy to parallel spins that those may not be the lowest, so the kind of order isn't decided.", "By their coarse meshes of k-points, the list's energies can be several meV off.", "DFT often gives a metal weak moments that the real one lacks, so this one's may not be real.", "This is the lowest state found from seven collinear starts. The list's distances and energies, per magnetic atom, are from rougher runs with fewer k-points, on the structure relaxed from parallel spins. With the two compared states relaxed and with the full k-points, the best other state lies 14.7 meV per magnetic atom higher. Most of the moment lies outside the spheres of the atoms that count as magnetic, so these energies aren't couplings between those atoms' spins. One rougher run, whose opposed spins are slight within the atomic spheres, ended 7.3 meV per magnetic atom above parallel spins, and isn't counted among the other states. So parallel spins may lead by less or not at all. The atoms that count as magnetic here are 1/3 of the La."]}}